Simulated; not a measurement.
{"formula": "LiTl2PaTe4", "space_group": "P2/m", "property": "effective masses", "method": {"name": "r²SCAN+rVV10 without spin–orbit coupling or phonons, as the bare bands' conductivity masses, averaged over each edge's carriers at 300 K", "program": "The DFT code and BoltzTraP2 26.3.1"}, "notes": ["A carrier's mass is the harmonic mean over directions.", "The distance to the next band is the least at one k-point, among the states within 0.1 eV of the edge.", "In reality an actinide's 5f bands are much changed by spin–orbit coupling and by correlation, which are left out, so the figures for any edge that is made of them are only a rough guide.", "Coordinates of k are in the reciprocal axes of the conventional cell.", "The remaining notes are on the crystal's structure and ground state.", "Few compounds of Pa have been made, so a missing competing phase is likelier than usual.", "The ground state's two gaps alone don't show whether spin–orbit coupling has inverted the bands.", "With spin–orbit coupling a gap in r²SCAN+rVV10 is usually too narrow, unless the bands are inverted, so it needn't be nearer the real one than the gap without."], "caution": "Some of these results are doubtful; see the notes after them.", "structure": {"cell": {"a": 7.358, "b": 4.447, "c": 8.412, "beta": 107.2}, "sites": [["Li", "1a", 0, 0, 0], ["Tl", "1f", 0, 0.5, 0.5], ["Tl", "1g", 0.5, 0, 0.5], ["Pa", "1e", 0.5, 0.5, 0], ["Te", "2m", 0.2631, 0, 0.7887], ["Te", "2n", 0.2477, 0.5, 0.2107]], "relaxed_in": "r²SCAN+rVV10", "starting_structure": "a calculated one from the Alexandria database"}, "values": {"electron_mass_mₑ": 5.9, "electron_masses_by_direction_mₑ": {"at 3° from [101]": 3.7, "along b": 5.1, "at 11° from [10−1]": 24}, "electron_density_of_states_mass_mₑ": 7.2, "effective_density_of_conduction_states_at_300_K_per_cm3": 4.8e+20, "conduction_bottom_at": "near k = (0.5, 0.37, −0.5)", "distance_to_the_next_conduction_band_eV": 0.06, "hole_mass_mₑ": 0.74, "hole_masses_by_direction_mₑ": {"at 2° from the normal to the ab plane": 0.38, "along b": 1.4, "at 2° from a": 1.5}, "hole_density_of_states_mass_mₑ": 0.91, "effective_density_of_valence_states_at_300_K_per_cm3": 2.2e+19, "valence_top_at": "zone-boundary point k = (0, 0, 0.5)", "distance_to_the_next_valence_band_eV": 0.48}, "ground_state": {"method": "r²SCAN+rVV10", "program": "dft", "energy_above_hull_meV_per_atom": 12, "magnetic_order": "none"}, "notes_on_the_results": {"notes": ["The gap of these bands, 0.46 eV, is well under HSE06's with spin–orbit coupling, 0.76, so their edges may be other states than the real ones, or have other shapes.", "The remaining notes are on the crystal's structure and ground state.", "In r²SCAN+rVV10, a gap as narrow as this crystal's is often half the real one, or less."], "on_the_method": {"known_error": "We have no test on bands as narrow as its electrons', whose masses depend strongly on the functional, and whose real carriers often hop as small polarons."}}, "run_times": {"this_property": ["r²SCAN+rVV10 single point with band energies, 6 runs (8 atoms, 96 k-points): from 9 s (bands at 63 k-points) to 24 s (bands at 320 k-points) on 16 vCPUs, summing to 99 s.", "r²SCAN+rVV10 single point with band energies (8 atoms, 96 k-points, bands at 1 k-point): 19 s on 4 vCPUs (Intel Xeon).", "BoltzTraP2, band interpolation and Boltzmann transport (8 atoms, 5 bands, 695 irreducible k-points): 26 s on 4 vCPUs (AMD EPYC).", "Together these used 29 vCPU-minutes."]}}